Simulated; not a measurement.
{"formula": "Mg3Al2Si3O12", "space_group": "Ia-3d", "property": "relaxed structure and ground state", "method": {"name": "vdW-DF3-opt2", "program": "VASP 6.6.1", "in_general": "The crystal is relaxed with density functional theory in VASP, a plane-wave PAW code, using vdW-DF3-opt2, a nonlocal van der Waals functional, with spin. DFT starts from a learned potential's guess (PET-MAD or PET-OMat) where that lies near the starting structure, and from the starting structure too where the guess goes far. A few collinear magnetic orders are tried wherever a moment survives, and the relaxation keeps the starting symmetry unless such an order lowers it. All this is at 0 K, for perfectly ordered crystals, without zero-point energy, spin–orbit coupling or a Hubbard U. VASP gives the energies, forces and stresses, and our own optimiser moves the atoms and the cell, with the stress corrected for the finite cutoff."}, "structure": {"cell": {"a": 11.496}, "sites": [["Mg", "24c", 0.125, 0, 0.25], ["Al", "16a", 0, 0, 0], ["Si", "24d", 0.375, 0, 0.25], ["O", "96h", 0.0326, 0.5513, 0.3468]], "relaxed_in": "vdW-DF3-opt2", "starting_structure": "a measured one from the Crystallography Open Database", "before_relaxation": {"space_group": "Ia-3d", "cell": {"a": 11.454}, "sites": [["Mg", "24c", 0.125, 0, 0.25], ["Al", "16a", 0, 0, 0], ["Si", "24d", 0.375, 0, 0.25], ["O", "96h", 0.0329, 0.5503, 0.3467]]}}, "values": {"volume_Å3_per_atom": 9.5, "density_g_per_cm3": 3.52, "formation_energy_eV_per_atom": -3.049, "band_gap_eV": 5.11, "least_direct_gap_eV": 5.17, "magnetic_order": "none"}, "measured": ["Measured at 300 K: a = 11.454 Å (Pavese et al., American Mineralogist 80, 457, 1995; COD 9001685). The relaxed volume is 1.1% larger. In the measured cell, the relaxed fractional coordinates put every atom within 0.02 Å of its measured place."], "notes_on_the_results": {"notes": ["Relaxed Mg₃Al₂Si₃O₁₂: space group Ia-3d, 80 atoms in the primitive cell, 9.50 Å³ per atom, 3.52 g/cm³", "Neighbours: Mg has 8 O (4 at 2.21 and 4 at 2.34 Å). Al has 6 O at 1.90 Å [AlO₆ octahedron]. Si has 4 O at 1.65 Å [SiO₄ tetrahedron, angles 100 to 115°]. O has 1 Si at 1.65 Å, 1 Al at 1.90 Å (Si–O–Al 130°) and 2 Mg at 2.21 and 2.34 Å. The shortest Mg–Si distance is 2.87 Å, Mg–Al 3.21 Å, Al–Si 3.21 Å, Mg–Mg 3.52 Å and Si–Si 3.52 Å.", "Formation energy: −3.049 eV per atom, from hcp Mg (space group P6_3/mmc), fcc Al (space group Fm-3m), Si (space group Fd-3m) and O₂ molecules.", "Magnetism: no moments survive from a start with parallel spins.", "Band gap (vdW-DF3-opt2): 5.11 eV, indirect, from H to Γ. The least direct gap is 5.17 eV, at Γ."]}, "run_times": {"this_calculation": ["The learned potential PET-MAD, first guess at the structure, which DFT may not use (80 atoms): 13 s on 4 vCPUs (Intel Xeon).", "VASP, vdW-DF3-opt2 single point, 2 runs (80 atoms): 4.8 min (3×3×3 k-mesh) and 5.2 min (2×2×2 k-mesh, spin-polarised, light settings) on 32 vCPUs (AMD EPYC).", "The learned potential PET-OMat, finite-difference Hessian to precondition DFT's relaxation (80 atoms): 15 s on 4 vCPUs (AMD EPYC).", "VASP, vdW-DF3-opt2 relaxation (80 atoms, 2×2×2 k-mesh, 3 steps): 8.5 min on 32 vCPUs (AMD EPYC).", "VASP, vdW-DF3-opt2 single point with band energies (80 atoms, 3×3×3 k-mesh, bands at 34 k-points): 21 min on 32 vCPUs (AMD EPYC).", "Together these used 21 vCPU-hours."]}}